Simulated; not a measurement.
{"formula": "Rb2NaAlF6", "space_group": "Fm-3m", "property": "relaxed structure and formation energy", "method": {"name": "r²SCAN", "program": "dft", "known_error": "On oxides and halides in our tests, it missed measured formation enthalpies by 0.07 eV per atom and volumes by 1% on average. Its competing phases and elements may have used any of our builds. Put on one zero, their energies agreed within 0.13 meV per atom in nine of ten, but about one magnetic run in fifty ended in another state."}, "notes": ["A learned potential took the relaxation's first steps, and DFT finished it. No distortion of lower symmetry was looked for, except any that an order of spins or orbitals brings, so the crystal may be unstable against one.", "The hull is built from a list of measured and predicted phases of these elements, in the same method. Most of those were relaxed by a learned potential and then loosely by DFT, which in a few left the potential's cell as it was.", "The formation energy is relative to bcc Rb, bcc Na, fcc Al and F₂ molecules.", "Our list of phases has no other structure of this formula, so none was compared.", "The gap of a halide in r²SCAN is typically 25 to 35% too narrow, by our tests."], "structure": {"cell": {"a": 8.271}, "sites": [["Rb", "8c", 0.25, 0.25, 0.25], ["Na", "4a", 0, 0, 0], ["Al", "4b", 0.5, 0.5, 0.5], ["F", "24e", 0.2794, 0, 0]], "relaxed_in": "r²SCAN", "before_relaxation": {"source": "a calculated one from the Materials Project", "space_group": "Fm-3m", "cell": {"a": 8.449}, "sites": [["Rb", "8c", 0.25, 0.25, 0.25], ["Na", "4a", 0, 0, 0], ["Al", "4b", 0.5, 0.5, 0.5], ["F", "24e", 0.2811, 0, 0]]}}, "values": {"formation_energy_eV_per_atom": -3.461, "energy_above_hull_meV_per_atom": 0, "cohesive_energy_eV_per_atom": 4.6, "band_gap_eV": 8.15, "gap_is_direct": true, "least_direct_gap_eV": 8.15, "density_g_per_cm3": 3.93, "volume_Å3_per_atom": 14.15, "magnetic_order": "none", "dimensions_of_bonding": 3, "is_polar": false, "nearest_neighbours_Å": {"Al–F": 1.82, "Na–F": 2.31, "Rb–F": 2.93}, "neighbours": {"Rb": "12 F at 2.93 Å [RbF₁₂ cuboctahedron]", "Na": "6 F at 2.31 Å [NaF₆ octahedron]", "Al": "6 F at 1.82 Å [AlF₆ octahedron]", "F": "1 Al at 1.82 Å, 1 Na at 2.31 Å and 4 Rb at 2.93 Å"}, "shortest_distances_of_other_pairs_Å": {"Rb–Na": 3.58, "Rb–Al": 3.58}, "lowest_mixture_of_other_formulas": [{"formula": "Rb3AlF6", "space_group": "I4/m", "share_of_atoms": 0.667, "formation_energy_eV_per_atom": -3.421, "structure_is_from": "OQMD"}, {"formula": "Na3AlF6", "space_group": "P2_1/c", "share_of_atoms": 0.333, "formation_energy_eV_per_atom": -3.403, "structure_is_from": "the Materials Project"}], "energy_above_that_mixture_meV_per_atom": -46}, "notes_on_the_results": {"notes": ["Through its 6 F, Na shares corners with 6 Al. Through its 6 F, Al shares corners with 6 Na. That count leaves out Rb.", "The relaxed crystal is itself among the listed phases, one from the Materials Project, and the Materials Project or the COD lists a sample in its space group.", "No moments survive from a start with parallel spins.", "The band gap is direct, at Γ."]}, "run_times": {"relaxation_and_ground_state": ["r²SCAN single point, 2 runs (10 atoms): 5 s (4×4×4 k-mesh, spin-polarised) and 6 s (7×7×7 k-mesh) on 4 vCPUs (AMD EPYC).", "r²SCAN relaxation (10 atoms, 4×4×4 k-mesh, 3 steps): 7 s on 4 vCPUs (Intel Xeon).", "r²SCAN single point with band energies, 2 runs (10 atoms, 4×4×4 k-mesh): 6 s (bands at 2 k-points) and 7 s (bands at 32 k-points) on 4 vCPUs (AMD EPYC).", "Together these used 2.1 vCPU-minutes."]}}